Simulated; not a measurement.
{"formula": "Ni4Ge3Te", "space_group": "Pmm2", "property": "band gap", "method": {"name": "HSE06, without phonons or spin–orbit coupling", "program": "dft", "known_error": "In our tests HSE06 closed several narrow gaps, of up to 0.3 eV, and an optical one of 0.75 eV. A zero can also be false where the real crystal has a lower symmetry."}, "notes": ["The calculation keeps the crystal's symmetry, so it could miss a gap that needs orbitals or charges to order, or atoms to pair."], "values": {"band_gap_eV": 0.0, "band_gap_with_spin_orbit_eV": null}, "structure": {"cell": {"a": 3.712, "b": 4.965, "c": 6.409}, "sites": [["Ni", "2g", 0, 0.2419, 0], ["Ni", "2h", 0.5, 0.2493, 0.4805], ["Ge", "1a", 0, 0, 0.6457], ["Ge", "1b", 0, 0.5, 0.3238], ["Ge", "1c", 0.5, 0, 0.1627], ["Te", "1d", 0.5, 0.5, 0.8246]], "relaxed_in": "r²SCAN", "starting_structure": "a calculated one from the Open Quantum Materials Database"}, "ground_state": {"method": "r²SCAN", "program": "dft", "energy_above_hull_meV_per_atom": 66, "band_gap_eV": 0.0, "band_gap_with_spin_orbit_eV": 0.0, "magnetic_order": "none"}, "notes_on_the_results": {"notes": ["HSE06 with spin–orbit coupling wasn't run, since so plain a metal would have no gap with it either.", "The remaining notes are on the crystal's structure and ground state.", "The crystal's relaxation began in space group Pm with 8 atoms in the primitive cell, and ended within 0.03 Å of the higher symmetry of space group Pmm2."]}, "run_times": {"this_property": ["HSE06 single point with band energies (8 atoms, 144 k-points, bands at 7 k-points): 58 s on 16 vCPUs (Intel Xeon).", "HSE06 single point (8 atoms, 144 k-points): 17 s on 16 vCPUs (AMD EPYC).", "Together these used 20 vCPU-minutes."]}}